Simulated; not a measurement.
{"film": "amorphous LaAlO₃", "guest": "W", "charge": "+4", "method": "Plane-wave PAW DFT in our DFT code, at Γ, in fixed periodic cells with one added atom of the guest. Many starts were proposed by a learned potential, and r²SCAN found every structure here, with a cutoff of 330 eV, coarse grids and a held total spin. Energies are single points at those structures, with a free spin and the program's search for lower electronic states, in r²SCAN, r²SCAN+rVV10 and PBEsol at 570 eV, and in HSE06 and DD-PBE0 at 510 eV. (The cutoffs are smooth, and the program's warnings quote their upper ends, 10% higher.) Another method may prefer another site, spin or path than r²SCAN's. DD-PBE0 is PBE0 with 1/ε∞ of exact exchange, here 0.29. A full shell with a wide gap was tested for a magnetic state only in r²SCAN. There is no spin–orbit coupling, and no thermal or zero-point term. A cell's highest filled and lowest empty Kohn–Sham levels are given where they lie at the guest, shifted for its images, which can put them outside the gap.", "cells": "The film is modelled by 6 periodic cells, with no surface, which were chosen from 8 for a low energy and a wide gap. First the learned potential PET-MAD-S 1.6 quenched them from the melt at a median rate of about 60 K/ps, with springs to keep hot anions from pairing. r²SCAN, in an earlier build of our DFT code, then aged each by keeping whichever of over 100 local disturbances lowered it, and r²SCAN+rVV10 relaxed it to zero stress. This record uses 2 of them.", "check_against_measurements": "This film and charge haven't been checked. In the method's main check, which it missed, singly charged ions' barriers in SiO₂ and As₂Se₃ were about a quarter too low. Six looser comparisons were from 56% too low to 31% too high, and four disputed or doubtful measurements were missed by factors of 2 to 9.", "known_errors": "Cells' barriers scatter by a median 21% of their mean. A missed chain leaves a barrier too high, and a missed site too low. Searched twice as hard from another seed, 11 barriers under 2.8 eV moved by a mean of 7% (37% at worst). Higher ones are usually too high: 11 moved by a mean of 12% (39% at worst), mostly downwards. The RPA, at r²SCAN's structures, differed from 113 full shells' barriers by a mean of 4%, and VASP's r²SCAN from 14 barriers by 1%. In cells four times as large, 9 barriers at charge +1 moved by a mean of 1.4%, and 3 other saddles weren't found again. Real films have rarer and deeper traps, and other defects, than a few small cells do.", "film_alone": {"atoms_in_a_cell": {"Al": 21, "La": 21, "O": 63}, "density_g_per_cm3": 4.99, "r²SCAN_permittivity_at_Γ_as_a_median_of_three_cells": {"static": 16.14, "optical": 3.48}, "gap_at_Γ_eV": {"r²SCAN": 4.15, "r²SCAN+rVV10": 4.06, "PBEsol": 3.61, "HSE06": 5.2, "DD-PBE0": 6.3}}, "definitions": "A cell's barrier is the highest top on the lowest chain of hops found that takes the guest from its lowest site to a site at least 10 Å away, and counts from the lowest site. The search, in r²SCAN, pulled the guest from the low sites in many directions, ran elastic bands between some of them, converged the saddles that mattered, and relaxed to both sides of each. The other methods were run only at the first site and r²SCAN's one or two highest tops, so they can miss their own highest. It's that atom's own barrier, with no field and no other defect. The charge is the whole cell's, and the barrier has no correction for its images. The film's strain energy is that of its atoms as they stand, with the guest taken away, over the untouched film. Its lasting change compares the last site with the first, each emptied and relaxed. Two of the film's atoms count as bonded up to 0.33 Å over their covalent radii's sum, unless both are Si, Ge, B or P and they share two or more N, O or C neighbours. A bond is listed as broken or made only if their distance also changes by over 0.5 Å, and a metal's contacts with metals, Si or Ge aren't listed.", "this_charge's_mean_energy_over_the_stablest_at_mid-gap_eV": {"r²SCAN": 0.0, "HSE06": 0.08}, "mean_barrier_eV": {"r²SCAN": 4.11, "r²SCAN+rVV10": 4.12, "PBEsol": 3.63, "HSE06": 4.15, "DD-PBE0": 4.22}, "methods_spread_percent_of_r²SCAN's": 14, "methods_agree_on_the_cells'_order": true, "rates": {"about": "log₁₀ of the rate a second of such a move, from each method's mean barrier, with an assumed prefactor of 10¹³ a second, no field, and the film and the charge unchanged. An error of 0.2 eV is 1.5 powers of ten at 400 °C.", "100 °C": {"r²SCAN": -42.5, "r²SCAN+rVV10": -42.6, "PBEsol": -36.0, "HSE06": -43.1, "DD-PBE0": -44.0, "r²SCAN's_slowest_and_fastest_cells": [-51.2, -33.7]}, "400 °C": {"r²SCAN": -17.8, "r²SCAN+rVV10": -17.8, "PBEsol": -14.2, "HSE06": -18.1, "DD-PBE0": -18.6, "r²SCAN's_slowest_and_fastest_cells": [-22.6, -12.9]}}, "by_cell": {"cell 1": {"search": "6 paths that a learned potential proposed, 216 pulls and 13 bands met 171 sites and 38 converged saddles, in 16,009 force calls, of which the last 5,292 gained little or nothing.", "barrier_eV": {"r²SCAN": 3.46, "r²SCAN+rVV10": 3.47, "PBEsol": 3.07, "HSE06": 3.34, "DD-PBE0": 3.38}, "r²SCAN": {"lowest_site": {"film's_bonds_changed": {"broken": {"La–O": 5}, "made": {"La–O": 7}}, "neighbours_Å": "O 1.84, O 1.87, O 1.89, O 1.91, La 3.00", "guest's_Bader_charge_e": 2.19, "cell's_moment_μB": 0, "highest_filled_level": {"over_the_film's_valence_edge_eV": 0.66, "share_on_the_guest": 0.56}, "lowest_empty_level": {"over_the_film's_valence_edge_eV": 2.68, "share_on_the_guest": 0.5}, "film's_strain_energy_eV": 10.92, "atoms_within_3.6_Å_of_the_guest_xyz": "O 0.44 -1.52 0.94; O 1.30 1.18 0.66; O -0.50 -1.07 -1.47; O -1.27 1.23 -0.71; La 2.15 -0.95 -1.86; O 1.53 1.17 -2.63; O -2.37 -2.19 0.75; La -1.15 -1.41 2.80; O 0.55 0.16 3.29; Al 1.70 1.29 2.59; La -3.08 -0.80 -1.31; Al -2.55 2.45 -0.39"}, "highest_top": {"distance_from_the_lowest_site_Å": 7.9, "film's_bonds_changed_since_then": {"broken": {"Al–O": 4, "La–O": 13}, "made": {"Al–O": 1, "La–O": 10}}, "neighbours_Å": "O 1.78, O 1.79, O 2.00, O 2.13, O 2.28, Al 2.43", "guest's_Bader_charge_e": 2.01, "cell's_moment_μB": 0, "highest_filled_level": {"over_the_film's_valence_edge_eV": 0.7, "share_on_the_guest": 0.4}, "lowest_empty_level": {"over_the_film's_valence_edge_eV": 2.7, "share_on_the_guest": 0.48}, "film's_strain_energy_eV": 14.39, "atoms_within_3.6_Å_of_the_guest_xyz": "O -0.53 0.38 1.66; O -0.68 -1.65 -0.10; O 1.96 -0.04 -0.36; O -0.12 2.10 -0.38; O -0.06 0.13 -2.27; Al -1.77 1.50 -0.74; Al 2.92 0.29 1.11; La 1.84 -2.64 -0.27; La -1.05 -1.81 2.58; O -2.61 2.09 0.69; O 2.36 1.74 1.80; Al 1.39 -0.33 -3.23; O -2.90 0.89 -1.86"}, "hops": [{"top_eV": 2.25, "neighbours_at_the_top_Å": "O 1.79, O 1.89, O 1.94, O 2.15, O 2.50, La 2.89", "next_site_eV": 1.43, "neighbours_there_Å": "O 1.84, O 1.95, O 2.03, O 2.04, O 2.10", "guest_moves_Å": 1.6, "film's_largest_move_Å": 1.2, "lesser_sites_passed": 1}, {"top_eV": 2.13, "neighbours_at_the_top_Å": "O 1.86, O 1.87, O 2.10, O 2.11, O 2.34, O 2.59", "next_site_eV": 0.96, "neighbours_there_Å": "O 1.88, O 1.90, O 1.90, O 2.02, O 2.30", "guest_moves_Å": 0.9, "film's_largest_move_Å": 1.5, "lesser_sites_passed": 2}, {"top_eV": 3.42, "neighbours_at_the_top_Å": "O 1.88, O 1.88, O 2.09, O 2.12, O 2.16, O 2.30", "next_site_eV": 1.94, "neighbours_there_Å": "O 1.84, O 1.93, O 2.01, O 2.04, O 2.09, O 2.84", "guest_moves_Å": 3.6, "film's_largest_move_Å": 2.2, "lesser_sites_passed": 3}, {"top_eV": 3.46, "neighbours_at_the_top_Å": "O 1.78, O 1.79, O 2.00, O 2.13, O 2.28, Al 2.43", "next_site_eV": 1.46, "neighbours_there_Å": "O 1.87, O 1.89, O 1.90, O 1.96, O 2.18, Al 2.54", "guest_moves_Å": 3.2, "film's_largest_move_Å": 2.9, "lesser_sites_passed": 3}, {"top_eV": 2.44, "neighbours_at_the_top_Å": "O 1.86, O 1.88, O 1.89, O 1.92, O 2.28, Al 2.45", "next_site_eV": 0.78, "neighbours_there_Å": "O 1.82, O 1.99, O 2.01, O 2.04, O 2.12, O 2.17, La 2.86", "guest_moves_Å": 1.4, "film's_largest_move_Å": 1.8, "lesser_sites_passed": 2}, {"top_eV": 1.71, "neighbours_at_the_top_Å": "O 1.87, O 1.89, O 1.92, O 2.02, O 2.07, O 2.87", "next_site_eV": 1.51, "neighbours_there_Å": "O 1.86, O 1.89, O 1.93, O 2.02, O 2.07", "guest_moves_Å": 0.4, "film's_largest_move_Å": 1.7}], "film's_bonds_changed_at_the_end": {"broken": {"Al–O": 5, "La–O": 22}, "made": {"Al–O": 2, "La–O": 20}}, "lasting_change_in_the_film_eV": 0.0}}, "cell 2": {"search": "5 paths that a learned potential proposed, 781 pulls and 23 bands met 538 sites and 62 converged saddles, in 49,127 force calls, of which the last 10,198 gained little or nothing. It had gone on from a lower site that was found after it first ended.", "barrier_eV": {"r²SCAN": 4.75, "r²SCAN+rVV10": 4.78, "PBEsol": 4.18, "HSE06": 4.95, "DD-PBE0": 5.07}, "r²SCAN": {"lowest_site": {"film's_bonds_changed": {"broken": {"Al–O": 1, "La–O": 18}, "made": {"Al–O": 1, "La–O": 12}}, "neighbours_Å": "O 1.88, O 1.95, O 1.97, O 1.99, O 2.19, O 2.87", "guest's_Bader_charge_e": 2.3, "cell's_moment_μB": 2.0, "guest's_Hirshfeld_moment_μB": 1.35, "highest_filled_level": {"over_the_film's_valence_edge_eV": 1.92, "share_on_the_guest": 0.58}, "film's_strain_energy_eV": 10.04, "atoms_within_3.6_Å_of_the_guest_xyz": "O -0.83 -1.68 0.13; O -0.19 0.65 -1.83; O 0.18 1.15 1.59; O 1.92 0.47 -0.23; O -2.06 0.68 0.24; Al -1.57 1.22 1.86; O 1.65 -1.42 1.86; Al 2.80 -0.70 0.74; Al -0.08 -0.44 -3.23; O 0.36 -2.06 -2.75; La -3.22 -1.40 0.56; La -2.45 1.91 -1.80; La 2.34 1.59 -2.22"}, "highest_top": {"distance_from_the_lowest_site_Å": 3.5, "film's_bonds_changed_since_then": {"broken": {"Al–O": 3, "La–O": 6}, "made": {"Al–O": 3, "La–O": 6}}, "neighbours_Å": "O 1.78, O 1.84, O 1.89, O 2.65, O 2.81", "guest's_Bader_charge_e": 2.09, "cell's_moment_μB": 0.0, "highest_filled_level": {"over_the_film's_valence_edge_eV": 0.53, "share_on_the_guest": 0.51}, "lowest_empty_level": {"over_the_film's_valence_edge_eV": 1.92, "share_on_the_guest": 0.55}, "film's_strain_energy_eV": 11.69, "atoms_within_3.6_Å_of_the_guest_xyz": "O -1.01 0.55 -1.36; O -0.84 -0.63 1.51; O 1.65 -0.84 -0.37; O -1.13 2.24 0.88; O -0.35 -2.69 -0.75; La 2.60 1.39 -0.49; Al 1.30 -2.44 -1.19; O 1.00 2.54 -1.39; La -2.96 0.52 0.91; La -0.19 0.90 3.27; La -1.39 -1.64 -2.76"}, "hops": [{"top_eV": 4.37, "neighbours_at_the_top_Å": "O 1.84, O 1.85, O 1.91, O 2.00", "next_site_eV": 1.1, "neighbours_there_Å": "O 1.85, O 1.96, O 1.99, O 2.04, O 2.04", "guest_moves_Å": 2.6, "film's_largest_move_Å": 2.9, "lesser_sites_passed": 8}, {"top_eV": 4.75, "top_is": "the highest point of a pull or a band, as no saddle converged", "neighbours_at_the_top_Å": "O 1.78, O 1.84, O 1.89, O 2.65, O 2.81", "next_site_eV": 2.04, "neighbours_there_Å": "O 1.92, O 1.95, O 1.97, O 2.09, O 2.10, O 2.20", "guest_moves_Å": 3.3, "film's_largest_move_Å": 2.3, "lesser_sites_passed": 1}, {"top_eV": 4.69, "top_is": "the highest point of a pull or a band, as no saddle converged", "neighbours_at_the_top_Å": "O 1.84, O 1.88, O 1.95, O 2.06, O 2.59", "next_site_eV": 0.6, "neighbours_there_Å": "O 1.94, O 2.01, O 2.02, O 2.04, O 2.05, O 2.10", "guest_moves_Å": 1.6, "film's_largest_move_Å": 2.9, "lesser_sites_passed": 13}, {"top_eV": 2.46, "neighbours_at_the_top_Å": "O 1.90, O 1.91, O 1.94, O 2.01, O 2.08", "next_site_eV": 0.52, "neighbours_there_Å": "O 1.81, O 1.96, O 1.99, O 2.02, O 2.06", "guest_moves_Å": 0.2, "film's_largest_move_Å": 2.0, "lesser_sites_passed": 3}, {"top_eV": 4.67, "neighbours_at_the_top_Å": "O 1.81, O 1.89, O 1.99, O 2.19, O 2.62", "next_site_eV": 2.76, "neighbours_there_Å": "O 1.84, O 1.94, O 2.01, O 2.04, O 2.16", "guest_moves_Å": 3.8, "film's_largest_move_Å": 1.2, "lesser_sites_passed": 4}, {"top_eV": 4.47, "top_is": "the highest point of a pull or a band, as no saddle converged", "neighbours_at_the_top_Å": "O 1.82, O 1.92, O 2.05, O 2.06, O 2.44, O 2.60", "next_site_eV": 2.43, "neighbours_there_Å": "O 1.89, O 2.03, O 2.06, O 2.08, O 2.13, O 2.19", "guest_moves_Å": 2.5, "film's_largest_move_Å": 2.4, "lesser_sites_passed": 3}], "film's_bonds_changed_at_the_end": {"broken": {"Al–O": 6, "La–O": 20}, "made": {"Al–O": 8, "La–O": 22}}, "lasting_change_in_the_film_eV": 0.2}}}, "doubts": ["Some of these results are doubtful; see the notes after them."], "notes_on_the_results": {"doubts": ["At the highest top in cell 2, the state in r²SCAN, r²SCAN+rVV10, PBEsol and HSE06 has a moment of about 0 μB, but the structure was found with 2.", "The highest top in cell 2 is the highest point of a pull or a band, as no saddle converged, so it's rough, and more often too high than too low."]}, "run_times": ["further relaxations at one charge, in r²SCAN at the searches' cutoff, in our DFT code, 2 runs (106 atoms): 138 to 170 s each on one H100.", "a stretch of the search for hops, in r²SCAN at the searches' cutoff, in our DFT code, 8 runs (106 atoms): 557 to 4,254 s each on one H100.", "searches for saddles and their ends with a learned potential, and not DFT, 6 runs (106 atoms): 430 to 1,006 s each on one shared H100.", "saddles from proposed paths, in r²SCAN at the searches' cutoff, in our DFT code, 2 runs (106 atoms): 247 to 422 s each on one H100.", "single points in r²SCAN, with the search for lower states, in our DFT code, 9 runs (105 to 106 atoms): 77 to 2,493 s each on 8 vCPUs (AMD EPYC 9755).", "single points in r²SCAN, then r²SCAN+rVV10, then PBEsol, with the search for lower states, in our DFT code, 6 runs (106 atoms): 313 to 1,057 s each on 8 vCPUs (AMD EPYC 9755).", "single points in HSE06, then DD-PBE0, with the search for lower states, in our DFT code, 6 runs (106 atoms): 40 to 59 s each on one H100.", "relaxations of the film with the guest taken out, in r²SCAN at the searches' cutoff, in our DFT code, 3 runs (105 atoms): 552 to 1,271 s each on 4 vCPUs (AMD EPYC 9755)."]}